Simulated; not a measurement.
{"title": "PH* → P* + H*, bridging neighbouring atoms of two dimers in one row (Si and Si) on Si(001)-2×1", "sort": "decomposition of an adsorbed fragment", "process": "epitaxy on Si from the vapour, or its doping, pretreatment or contamination", "equation": "PH* → P* + H*", "surface": "Si(001)-2×1: rows of dimers, eight to a cell. It is clean but for the reacting site. The site is neighbouring atoms of two dimers in one row (Si and Si), which the group bridges. In the equation, * marks a group on the surface.", "series": [{"series": "decomposition of an adsorbed fragment, as the reaction changes (crystal: Si; face: (001)-2×1; cover of the other sites: none; bridging neighbouring atoms of two dimers in one row (Si and Si))", "what_changes": "the reaction", "here": "PH* → P* + H*"}, {"series": "decomposition of an adsorbed fragment, as the site changes (reaction: PH* → P* + H*; crystal: Si; face: (001)-2×1; cover of the other sites: none)", "what_changes": "the site", "here": "bridging neighbouring atoms of two dimers in one row (Si and Si)"}, {"series": "decomposition of an adsorbed fragment, as the crystal changes (reaction: PH* → P* + H*; face: (001)-2×1; cover of the other sites: none; site: neighbouring atoms of two dimers in one row, bridged)", "what_changes": "the crystal", "here": "Si, bridging neighbouring atoms of two dimers in one row (Si and Si)"}, {"series": "decomposition of an adsorbed fragment, as the crystal changes (reaction: PH* → P* + H*; face: (001)-2×1; cover of the other sites: none; strain: that of growth on Si; bridging neighbouring atoms of two dimers in one row (Si and Si))", "what_changes": "the crystal", "here": "Si"}, {"series": "decomposition of an adsorbed fragment, as the top layers change (reaction: PH* → P* + H*; crystal: Si; face: (001)-2×1; cover of the other sites: none; site: neighbouring atoms of two dimers in one row, bridged)", "what_changes": "the top layers", "here": "the crystal's own, bridging neighbouring atoms of two dimers in one row (Si and Si)"}], "method": {"slab": "The slab has 7 atomic layers, and was built at the bulk's r²SCAN+rVV10 lattice constants. Its lowest two layers are held, as is the underside's ending of H. The top's reconstruction and cover were chosen, and weren't tested against others. For this record DFT relaxed all but the 64 held atoms of the slab's 146 (Si₁₁₂PH₃₃), in a periodic cell of 15.37 by 15.37 Å at 90° (2.36 nm²) that is 22.5 Å high.", "dft": "Plane-wave PAW DFT in our DFT code, with a cutoff of 510 eV (around which the plane waves fade out), the single k-point (0.25, 0.25), Gaussian smearing of 0.02 eV and a dipole correction. Structures were converged on r²SCAN+rVV10's own forces, to 0.03 eV/Å unless a doubt says otherwise, by our optimiser, in which a learned potential only chooses the next point. Each energy is then a single point with a search for lower electronic states, magnetic ones included. The values in HSE06-D3(BJ), rev-vdW-DF2 and RPBE are such single points on r²SCAN+rVV10's structures, and not those methods' own minima or saddles. RPBE has no dispersion term, so can put a state that dispersion binds, as it does a large adsorbed molecule, far too high.", "search": "Paths were searched with the potential PET-MAD (PET-MAD-S 1.6, learned from r²SCAN without spin), with D3(BJ) added. From 4 choices of reacting atoms it relaxed 99 poses with the bonds half made, tried to climb from 5 of them to saddles, and drove the bonds from 10 other starts, and found 10 paths, repeats included. The choices were of these sorts: the group's H moves to a surface Si atom that is bonded to its site; the group's H moves to a surface Si atom that is three or more bonds from its site. One of the lowest paths was then tried in DFT. Each saddle has a negative curvature in DFT, and was followed down on both sides. A lower path, or another reaction altogether, may exist.", "zero_point_terms": "They are harmonic, from the vibrations of 8 atoms at and around the reacting bonds, with all the others held. Each is for r²SCAN+rVV10's own states, and needn't suit a method whose value is between others. ", "warnings": "The optimiser's points go through the program's interface for dynamics, which can warn of a trajectory's energy whenever the search jumps to an unrelated structure. A real change of electronic state at a given structure shows against its single point, and is then listed as a doubt."}, "known_errors": ["This sort of step missed our check against measurements. Against a barrier that we estimated from the measured lifetime of SiH₃ on Si(001) and an assumed prefactor, with zero-point terms added and the lowest of our mechanisms, r²SCAN+rVV10 was 0.34 eV too low (36% of its size). On the same structures the error was 0.34 eV (37%) in HSE06-D3(BJ), 0.53 eV (56%) in rev-vdW-DF2, 0.40 eV (43%) in RPBE.", "In 94 random steps of this kind, a second search with two to four times the tries found a path more than 0.1 eV lower, or one with no barrier, in 6, where barriers averaged 1.0 eV. Six slower ones hadn't ended, and neither search can find a mechanism that wasn't among its routes.", "On our structures, mostly of non-metals, VASP's single points repeated 133 of r²SCAN+rVV10's barriers to 0.008 eV on average (1% of their mean size), and 159 reaction energies to 0.012 eV (1%). A finer k-mesh moved such values by under 0.01 eV on average (under 1%), and by 0.17 eV at most.", "Energies are electronic ones, extrapolated to no smearing, with no zero-point, thermal or entropy terms and no spin–orbit coupling. They hold for this slab and coverage, and the slab's size wasn't varied for this case."], "doubts": ["Some of these results are doubtful; see the notes after them."], "reacting_bonds": {"site_and_mechanism": "the group's H moves to a surface Si atom that is three or more bonds from its site", "bonds_to_form": ["H146–Si14"], "bonds_to_break": ["P145–H146"]}, "outcome": "One saddle was found on the path.", "values": [{"quantity": "barrier", "definition": "The energy of the saddle less that of the surface before the step. The path itself starts 0.25 eV above the latter, and no barrier between those two was calculated.", "eV": {"r²SCAN+rVV10": 1.87, "HSE06-D3(BJ)": 2.07, "rev-vdW-DF2": 1.67, "RPBE": 1.81}, "agreement": "The slab's 3 methods with dispersion span 0.40 eV, or 21% of r²SCAN+rVV10's value.", "zero_point_term_to_add_eV": {"r²SCAN+rVV10": -0.13}}, {"quantity": "reverse barrier", "definition": "The energy of the saddle less that of the path's end.", "eV": {"r²SCAN+rVV10": 2.44, "HSE06-D3(BJ)": 2.51, "rev-vdW-DF2": 2.16, "RPBE": 2.23}, "agreement": "The slab's 3 methods with dispersion span 0.35 eV, or 14% of r²SCAN+rVV10's value.", "zero_point_term_to_add_eV": {"r²SCAN+rVV10": -0.13}}, {"quantity": "reaction energy", "definition": "The energy of the path's end less that of the surface before the step. It's negative where the step releases energy. The product is the minimum in which this path ends, and may not be the lowest.", "eV": {"r²SCAN+rVV10": -0.57, "HSE06-D3(BJ)": -0.44, "rev-vdW-DF2": -0.49, "RPBE": -0.42}, "agreement": "The slab's 3 methods with dispersion agree on the sign, and span 0.13 eV, or 23% of r²SCAN+rVV10's value. RPBE, without dispersion, has the same sign as r²SCAN+rVV10.", "zero_point_term_to_add_eV": {"r²SCAN+rVV10": 0.0}}, {"quantity": "reaction energy to the lowest product found", "definition": "The same equation's energy, to the lowest product found, which DFT relaxed from a like state that this or another case had reached on the same face. This case's series take this value. In it Si14 is bonded to H146, Si30, Si26 and Si13; P145 is bonded to Si27, Si15 and Si11; H146 is bonded to Si14. It has unpaired, opposed spins, unlike the path's end.", "eV": {"r²SCAN+rVV10": -0.94, "HSE06-D3(BJ)": -0.82, "rev-vdW-DF2": -0.61, "RPBE": -0.58}, "agreement": "The slab's 3 methods with dispersion agree on the sign, and span 0.33 eV, or 35% of r²SCAN+rVV10's value. RPBE, without dispersion, has the same sign as r²SCAN+rVV10."}], "rate_constants": {"about": "log₁₀ of rates in s⁻¹ over one saddle at one site, by harmonic transition-state theory. Each takes its method's energies, and r²SCAN+rVV10's quantum vibrations of the atoms that the zero-point terms cover, with those under 50 cm⁻¹ raised to that. The spread is that of the methods with dispersion. It isn't the whole error, since tunnelling, other paths, anharmonic motion and the other atoms' entropy are left out. None is given where a barrier is too low for the theory, or from a molecule that the method binds by under 3kT. They haven't been checked against measurements, and aren't rates of growth or etching.", "tables": [{"of": "From the surface before the step over the saddle.", "rates": [{"celsius": 400, "log10_per_second": {"r²SCAN+rVV10": -0.1, "HSE06-D3(BJ)": -1.6, "rev-vdW-DF2": 1.4, "RPBE": 0.4}, "spread_in_decades": 3.0}, {"celsius": 600, "log10_per_second": {"r²SCAN+rVV10": 3.0, "HSE06-D3(BJ)": 1.8, "rev-vdW-DF2": 4.1, "RPBE": 3.4}, "spread_in_decades": 2.3}, {"celsius": 800, "log10_per_second": {"r²SCAN+rVV10": 5.0, "HSE06-D3(BJ)": 4.0, "rev-vdW-DF2": 5.9, "RPBE": 5.2}, "spread_in_decades": 1.9}, {"celsius": 1000, "log10_per_second": {"r²SCAN+rVV10": 6.3, "HSE06-D3(BJ)": 5.5, "rev-vdW-DF2": 7.1, "RPBE": 6.5}, "spread_in_decades": 1.6}]}, {"of": "Backwards from the path's end over the saddle. ", "rates": [{"celsius": 400, "log10_per_second": {"r²SCAN+rVV10": -4.0, "HSE06-D3(BJ)": -4.5, "rev-vdW-DF2": -1.9, "RPBE": -2.4}, "spread_in_decades": 2.6}, {"celsius": 600, "log10_per_second": {"r²SCAN+rVV10": 0.1, "HSE06-D3(BJ)": -0.3, "rev-vdW-DF2": 1.7, "RPBE": 1.3}, "spread_in_decades": 2.0}, {"celsius": 800, "log10_per_second": {"r²SCAN+rVV10": 2.7, "HSE06-D3(BJ)": 2.3, "rev-vdW-DF2": 4.0, "RPBE": 3.6}, "spread_in_decades": 1.7}, {"celsius": 1000, "log10_per_second": {"r²SCAN+rVV10": 4.4, "HSE06-D3(BJ)": 4.1, "rev-vdW-DF2": 5.5, "RPBE": 5.3}, "spread_in_decades": 1.4}]}]}, "notes": ["The search met a form of the surface 0.10 eV below the one that it began from, and energies count from the lower. A state that doesn't share that form may be too high by about as much.", "HSE06-D3(BJ)'s values are less sure, since the program warned of the surface before the step, the saddle and the path's end (dispersion reference change)."], "states": {"about": "All of these are r²SCAN+rVV10's, unless a key names another method. An atom's number is its place in the cell, and a bonded neighbour is any atom within about 1.3 times the sum of the covalent radii, which at a saddle can be a mere contact. Energies count from the surface before the step, with any arriving gas far away. An imaginary wavenumber is from DFT's curvature along a direction that the optimiser's model gave, so its size is a lower limit. Stiff vibrations are the harmonic ones above 1300 cm⁻¹, of the atoms around the reacting bonds alone. Bader's charges are left out where their basins were doubtful, and on a slab with covalent bonds between like atoms, where their signs can mislead. Löwdin's are on another scale, and are too positive by the electrons that their orbitals miss, as their mean shows. A slab's gap and edges are those of the whole thin slab at its k-points, surface states and underside included, so they aren't the material's own. Those points omit Γ, so they can overstate even the slab's gap, and serve only to compare states. The dipole is the whole cell's, and is positive where its positive end is on top.", "in_order": [{"state": "the surface before the step", "is": "a minimum", "energy_eV": 0.0, "lengths_Å": {"H146–Si14": 6.76, "P145–H146": 1.42}, "stiff_vibrations_per_cm": [2343], "bonded_neighbours_Å": {"Si14": "Si30 2.33, Si26 2.33, Si13 2.34", "P145": "H146 1.42, Si15 2.32, Si11 2.37", "H146": "P145 1.42"}, "loewdin_charges_e": {"Si14": 0.24, "P145": -0.05, "H146": 0.05, "mean of all atoms": 0.04}, "gap_eV": {"r²SCAN+rVV10": 0.48, "HSE06-D3(BJ)": 0.82}, "band_edges_from_the_vacuum_eV": {"r²SCAN+rVV10": {"highest_filled": -5.15, "lowest_empty": -4.67}, "HSE06-D3(BJ)": {"highest_filled": -5.29, "lowest_empty": -4.47}}, "dipole_e_Å": -0.23}, {"state": "the path's start", "is": "a minimum", "energy_eV": 0.25, "lengths_Å": {"H146–Si14": 3.81, "P145–H146": 1.43}}, {"state": "the saddle", "is": "a saddle", "energy_eV": 1.87, "lengths_Å": {"H146–Si14": 1.8, "P145–H146": 2.08}, "angles_deg": {"P145–H146–Si14": 169}, "imaginary_wavenumber_per_cm": 953, "bonded_neighbours_Å": {"Si14": "H146 1.80, Si26 2.34, Si30 2.40, Si13 2.45", "P145": "Si15 2.30, Si11 2.51", "H146": "Si14 1.80"}, "loewdin_charges_e": {"Si14": 0.01, "P145": -0.16, "H146": 0.0, "mean of all atoms": 0.04}, "gap_eV": {"r²SCAN+rVV10": 0.38, "HSE06-D3(BJ)": 0.71}, "dipole_e_Å": -0.33}, {"state": "the path's end", "is": "a minimum", "energy_eV": -0.57, "lengths_Å": {"H146–Si14": 1.49, "P145–H146": 4.32}, "stiff_vibrations_per_cm": [2146], "bonded_neighbours_Å": {"Si14": "H146 1.49, Si30 2.36, Si26 2.36, Si13 2.45", "P145": "Si15 2.27, Si27 2.28, Si11 2.29", "H146": "Si14 1.49"}, "loewdin_charges_e": {"Si14": 0.16, "P145": -0.05, "H146": -0.05, "mean of all atoms": 0.04}, "gap_eV": {"r²SCAN+rVV10": 0.1, "HSE06-D3(BJ)": 0.37}, "dipole_e_Å": -0.32, "other_bonds_since_the_reactants": "Si27–P145 formed"}]}, "structures": {"about": "Positions in Å of the reacting groups and the atoms that hold them, with the vacuum along +z. The slab is periodic in its plane, so two bonded atoms may be printed a cell apart. The minima and saddles are r²SCAN+rVV10's.", "the path's start": "Si11 8.51 7.98 14.96; Si13 1.16 11.53 14.52; Si14 3.35 11.53 15.17; Si15 8.36 11.23 14.92; Si26 3.75 9.59 13.82; Si27 7.86 9.57 13.38; Si30 3.71 13.47 13.83; P145 7.86 9.63 16.61; H146 6.49 9.64 16.21", "the saddle": "Si11 8.22 8.08 14.99; Si13 1.33 11.47 14.64; Si14 3.74 11.38 15.08; Si15 8.20 11.33 14.89; Si26 3.80 9.50 13.68; Si27 7.86 9.63 13.34; Si30 3.81 13.42 13.83; P145 7.09 9.89 16.31; H146 5.24 10.71 15.83", "the path's end": "Si11 8.73 7.85 14.82; Si13 0.65 11.52 15.32; Si14 3.08 11.53 15.01; Si15 8.54 11.38 14.82; Si26 3.69 9.58 13.82; Si27 7.63 9.61 13.49; Si30 3.68 13.49 13.83; P145 7.55 9.57 15.76; H146 3.74 11.52 16.35"}, "notes_on_the_results": {"doubts": ["This prepared surface is metastable, as PH lies 0.61 eV lower in r²SCAN+rVV10 where it bridges the two atoms of one dimer. It splits more easily from there.", "The program warned of the lowest product in HSE06-D3(BJ) (dispersion reference change)."]}, "run_times": ["relaxations with the learned potential PET-MAD and D3(BJ) (146 atoms): 78 s on 8 vCPUs (AMD EPYC).", "r²SCAN+rVV10 relaxation in our DFT code, with the learned potential PET-MAD choosing the steps, 11 runs (146 atoms): 153 to 435 s each on 16 vCPUs (AMD EPYC, AMD EPYC 9755).", "r²SCAN+rVV10 single point in our DFT code, with a search for lower electronic states, 14 runs (146 atoms): 183 to 695 s each on 16 vCPUs (AMD EPYC, AMD EPYC 9755).", "search for the step's paths with the learned potential PET-MAD and D3(BJ) (146 atoms): 1,907 s on 16 vCPUs (Intel Xeon).", "r²SCAN+rVV10 search for saddles and their ends in our DFT code, with the learned potential PET-MAD choosing the steps (146 atoms): 1,360 s on 16 vCPUs (AMD EPYC 9755).", "rev-vdW-DF2 single point in our DFT code, with a search for lower electronic states, 2 runs (146 atoms): 173 to 245 s each on 16 vCPUs (AMD EPYC 9755).", "RPBE single point in our DFT code, with a search for lower electronic states, 2 runs (146 atoms): 109 to 243 s each on 16 vCPUs (AMD EPYC 9755).", "HSE06-D3(BJ) single point in our DFT code, with a search for lower electronic states, 2 runs (146 atoms): 19 to 20 s each on one H100.", "rev-vdW-DF2 single points on 2 structures in our DFT code, with a search for lower electronic states (146 atoms): 613 s on 16 vCPUs (AMD EPYC 9755).", "RPBE single points on 2 structures in our DFT code, with a search for lower electronic states (146 atoms): 498 s on 16 vCPUs (AMD EPYC 9755).", "HSE06-D3(BJ) single points on 2 structures in our DFT code, with a search for lower electronic states (146 atoms): 41 s on one H100.", "r²SCAN+rVV10 force constants by finite differences in our DFT code, 3 runs (146 atoms): 1,001 to 1,158 s each on 16 vCPUs (AMD EPYC 9755).", "search for the lowest product with the learned potential PET-MAD and D3(BJ) (146 atoms): 398 s on 16 vCPUs (Intel Xeon)."]}